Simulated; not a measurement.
{"formula": "C16H17NO4SZn", "space_group": "P2_1", "property": "band gap under pressure", "method": {"name": "r²SCAN+rVV10, from cells of slightly less and more volume with the shape and atoms relaxed, at 0 K", "program": "dft", "known_error": "In our tests of r²SCAN on nine mostly stiff crystals without moments, the gap's dE/d ln V was on average 1.0 eV from the measured one and its dE/dP 7 meV per GPa, though a soft crystal's error per GPa can be many times that."}, "notes": ["The remaining notes are on the crystal's structure and ground state.", "The gap in r²SCAN+rVV10 is typically 20 to 30% too narrow, by our tests."], "caution": "Some of these results are doubtful; see the notes after them.", "structure": {"cell": {"a": 9.503, "b": 7.559, "c": 11.45, "beta": 107.6}, "sites": [["N", "2a", 0.0227, -0.001, 0.281], ["H", "2a", -0.0189, 0.092, 0.9433], ["H", "2a", 0.0336, 0.5643, 0.8993], ["H", "2a", 0.0252, 0.1445, 0.7495], ["H", "2a", 0.1335, 0.7034, 0.7745], ["H", "2a", 0.1371, 0.4017, 0.4379], ["H", "2a", 0.1689, 0.3029, 0.3056], ["H", "2a", 0.2246, 0.3528, 0.6846], ["H", "2a", 0.2541, 0.0414, 0.7105], ["H", "2a", 0.2481, 0.515, 0.3623], ["H", "2a", 0.2641, 0.418, 0.8393], ["H", "2a", 0.3411, 0.5382, 0.7404], ["H", "2a", 0.4362, 0.8667, 0.8708], ["H", "2a", 0.3975, 0.1603, 0.2998], ["H", "2a", 0.4278, 0.6745, 0.5814], ["H", "2a", 0.4814, 0.6698, 0.2697], ["H", "2a", 0.5108, 0.7238, 0.0663], ["H", "2a", 0.4942, 0.3688, 0.3386], ["Zn", "2a", 0.168, 0.9346, 0.4403], ["C", "2a", 0.0479, 0.9971, 0.1757], ["C", "2a", 0.0824, 0.0414, 0.9314], ["C", "2a", 0.0849, 0.6615, 0.5833], ["C", "2a", 0.1069, 0.0728, 0.8204], ["C", "2a", 0.1096, 0.5896, 0.7124], ["C", "2a", 0.1712, 0.9209, 0.1479], ["C", "2a", 0.1861, 0.9488, 0.0268], ["C", "2a", 0.2156, 0.3845, 0.3865], ["C", "2a", 0.2364, 0.0147, 0.7978], ["C", "2a", 0.2437, 0.4669, 0.746], ["C", "2a", 0.2809, 0.8212, 0.2369], ["C", "2a", 0.3134, 0.8818, 0], ["C", "2a", 0.3367, 0.9182, 0.8866], ["C", "2a", 0.4006, 0.7469, 0.2014], ["C", "2a", 0.4166, 0.778, 0.0892], ["C", "2a", 0.4692, 0.2416, 0.3726], ["O", "2a", 0.0256, 0.1137, 0.5019], ["O", "2a", 0.1843, 0.7662, 0.5726], ["O", "2a", 0.279, 0.7931, 0.3474], ["O", "2a", 0.3368, 0.1028, 0.5235], ["S", "2a", 0.3786, 0.2846, 0.4855]], "relaxed_in": "r²SCAN+rVV10", "starting_structure": "a measured one from the Crystallography Open Database"}, "values": {"gap_slope_with_pressure_meV_per_GPa": null, "gap_slope_with_log_volume_eV": null, "least_direct_gap_slope_with_log_volume_eV": null, "hydrostatic_bulk_modulus_GPa": null}, "ground_state": {"method": "r²SCAN+rVV10", "program": "dft", "energy_above_hull_meV_per_atom": 194, "band_gap_eV": 2.51, "magnetic_order": "none"}, "notes_on_the_results": {"notes": ["Under pressure the structure rearranges, with atoms moving by up to 0.15 Å, so the numbers that follow may be far off, and don't count as results. With 2% less and more volume (steps of 0.02 in ln V), and the shape and atoms relaxed, the pressure changes by +0.25 and −0.20 GPa, which is a bulk modulus of 11.3 GPa. Each 1% of volume changes a by 0.29%, b by 0.08% and c by 0.44%, and the angles too. The r²SCAN+rVV10 gap changes by −36 meV when squeezed and by +33 meV when stretched, so dE/d ln V is 1.73 eV and dE/dP is −152.8 meV per GPa. The least direct gap changes by −36 meV when squeezed and by +33 meV when stretched, so its dE/d ln V is 1.72 eV and its dE/dP is −152.4 meV per GPa.", "The remaining notes are on the crystal's structure and ground state.", "Its volume ends 6% smaller than in the measured structure from which it began. The calculation leaves out thermal and zero-point expansion."]}, "run_times": {"this_property": ["r²SCAN+rVV10 relaxation in a fixed cell, 9 runs (80 atoms, 54 k-points): from 40 s (1 step) to 7.3 min (11 steps) on 16 vCPUs, summing to 22 min.", "r²SCAN+rVV10 single point with band energies, 3 runs (80 atoms, bands at 23 k-points): from 14 s to 47 s (both of those: 18 k-points) on 16 vCPUs, summing to 92 s.", "Together these used 6.3 vCPU-hours."]}}